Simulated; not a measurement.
{"formula": "FeS", "space_group": "P4/nmm", "property": "band gap and magnetic moments under pressure", "method": {"name": "r²SCAN+rVV10, from cells of slightly less and more volume with the shape and atoms relaxed, at 0 K", "program": "dft", "known_error": "In our tests of r²SCAN on nine mostly stiff crystals without moments, the gap's dE/d ln V was on average 1.0 eV from the measured one and its dE/dP 7 meV per GPa, though a soft crystal's error per GPa can be many times that, and those tests say nothing of a magnet's slopes."}, "notes": ["Its molecules, chains or layers are only weakly bound to one another, so the modulus, and any slope per GPa, is rough.", "The remaining notes are on the crystal's structure and ground state.", "In square sheets of Fe in tetrahedra, r²SCAN gives moments that are too large, and often a gap. Real crystals with such sheets are mostly metals, with smaller moments or, as in FeSe and LiFeAs, no magnetic order.", "r²SCAN+rVV10 can choose the wrong magnetic order, or give one to a crystal that really has none."], "caution": "The crystal's structure or ground state is in some doubt; see the notes after the results.", "structure": {"origin_choice": 2, "cell": {"a": 3.824, "c": 5.024}, "sites": [["Fe", "2a", 0.75, 0.25, 0], ["S", "2c", 0.25, 0.25, 0.2506]], "relaxed_in": "r²SCAN+rVV10", "starting_structure": "a measured one from the Crystallography Open Database"}, "values": {"gap_slope_with_pressure_meV_per_GPa": -61.5, "gap_slope_with_log_volume_eV": 1.62, "least_direct_gap_slope_with_log_volume_eV": 1.39, "log_moment_slope_with_log_volume": 0.21, "hydrostatic_bulk_modulus_GPa": 26.4}, "measured": ["Measured on FeS (P-62c): bulk modulus 73 GPa (300 K, compression data)."], "ground_state": {"method": "r²SCAN+rVV10", "program": "dft", "energy_above_hull_meV_per_atom": 0, "band_gap_eV": 0.55, "magnetic_order": "antiferromagnetic"}, "notes_on_the_results": {"notes": ["With 2% less and more volume (steps of 0.02 in ln V), and the shape and atoms relaxed, in the same magnetic order, the pressure changes by +0.57 and −0.49 GPa, which is a bulk modulus of 26.4 GPa. Each 1% of volume changes a by 0.11% and c by 0.79%.", "The r²SCAN+rVV10 gap changes by −33 meV when squeezed and by +32 meV when stretched, so dE/d ln V is 1.62 eV and dE/dP is −61.5 meV per GPa.", "The least direct gap changes by −28 meV when squeezed and by +27 meV when stretched, so its dE/d ln V is 1.39 eV and its dE/dP is −52.5 meV per GPa.", "The integral of the spin density's size, which is 1.62 μB per atom, changes by −0.43% when squeezed and by +0.40% when stretched, so d ln m/d ln V is 0.21.", "The remaining notes are on the crystal's structure and ground state.", "Its volume ends 8% larger than in the measured structure from which it began, which is beyond the usual error.", "Only estimates put some other structures of this formula higher, so one may still be lower. They rest partly on stored DFT results in the DFT code's r²SCAN, shifted by a fit to the scale of the DFT code's r²SCAN+rVV10, and partly on a structure that a learned potential relaxed, and DFT didn't.", "In its magnetic order, a distortion strains the crystal by up to 2.0%, which is averaged out in the structure that is given."]}, "run_times": {"this_property": ["r²SCAN+rVV10 relaxation in a fixed cell, 6 runs (8 atoms, 245 k-points, spin-polarised): from 12 s (1 step) to 34 s (3 steps) on 16 vCPUs, summing to 2.5 min.", "r²SCAN+rVV10 single point with band energies, 3 runs (8 atoms, 245 k-points, bands at 32 k-points, spin-polarised): 7 to 11 s each on 16 vCPUs (AMD EPYC), summing to 28 s.", "Together these used 47 vCPU-minutes."]}}